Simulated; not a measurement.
{"formula": "Hf2NbMn", "space_group": "P4/mmm", "property": "magnetic ground state among collinear orders", "method": {"name": "r²SCAN", "program": "dft", "known_error": "On metals of V to Ni other than oxides and halides in our tests, it told rightly whether a magnet has a net moment or is an antiferromagnet in 82 of 96, made strong magnets' net moments 14% too large on average, and gave moments to 13 of 22 that have no magnetic order. Its competing phases and elements may have used any of our builds. Put on one zero, their energies agreed within 0.13 meV per atom in nine of ten, but about one magnetic run in fifty ended in another state."}, "notes": ["The moments are spins alone, and a site's is that within a sphere whose radius is about 0.4 of its atom's shortest bond.", "The values with spin–orbit coupling rest on a further run, with no atom moved and the spins started along c. All the others leave it out.", "Plain r²SCAN's moments in the antiferromagnetic metals that we tested were about right where the measured ones are large, but 1 to 2 μB too high where those are about 2 μB or less. Plain r²SCAN also gives moments, small or large, to many metals that have no magnetic order."], "caution": "Some of these results are doubtful; see the notes after them.", "structure": {"cell": {"a": 3.429, "c": 6.504}, "sites": [["Hf", "2g", 0, 0, 0.252], ["Nb", "1c", 0.5, 0.5, 0], ["Mn", "1d", 0.5, 0.5, 0.5]], "relaxed_in": "r²SCAN", "starting_structure": "a calculated one from the Alexandria database"}, "values": {"magnetic_order": "antiferromagnetic", "kind_of_order_is_decided_in_this_method": true, "net_moment_μB_per_formula_unit": 0.0, "site_moments_μB": {"Hf": [0.2, -0.2], "Mn": [3.67, -3.67]}, "with_spin_orbit": {"sizes_of_spin_moments_μB": {"Hf": 0.2, "Mn": 3.68}}, "without_it_on_the_same_k_points": {"sizes_of_spin_moments_μB": {"Hf": 0.2, "Mn": 3.68}}, "list_of_orders": [{"order": "the ground state's order (spins opposed in none of the Mn–Mn pairs at 3.41 Å and all at 6.56 Å)", "energy_meV_per_magnetic_atom": -33}, {"order": "spins opposed in half of the Mn–Mn pairs at 3.41 Å and all at 6.56 Å", "energy_meV_per_magnetic_atom": -27}, {"order": "parallel spins", "energy_meV_per_magnetic_atom": 0}, {"order": "spins opposed in all of the Mn–Mn pairs at 3.41 Å and all at 6.56 Å", "energy_meV_per_magnetic_atom": 125}]}, "ground_state": {"method": "r²SCAN", "program": "dft", "energy_above_hull_meV_per_atom": 108}, "notes_on_the_results": {"notes": ["By their coarse meshes of k-points, the list's energies can be several meV off.", "Spins are parallel out to 4.85 Å, and opposed in all of the Mn–Mn pairs at 6.50 Å and in none at 6.86 Å. The spins form alternating (001) layers, 6.5 Å apart.", "This is the lowest state found from 21 collinear starts. The list's distances and energies, per Mn, are from rougher runs with fewer k-points, on one structure close to the final one. With the two compared states relaxed and with the full k-points, this state lies 36 meV per Mn below parallel spins. The list leaves out further states, from +144 up.", "By our own fit to the orders' energies, the couplings compete. So a non-collinear order, which this search leaves out, may be lower."]}}